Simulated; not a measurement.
{"formula": "Ca8Pt2Ga", "space_group": "C2/m", "property": "orbital make-up of the electronic states", "method": {"name": "r²SCAN, with Löwdin's projections of the states", "program": "our DFT code", "known_error": "In our tests on 61 crystals, our DFT code and VASP agreed within 0.05 eV on a centre and 1 point on a share nine times in ten, but another choice of orbitals often changes a share by 10 to 60% of itself, and typically moves a centre by 0.1 eV, or by 0.3 for an early metal's d and 0.7 for a metal's p."}, "notes": ["Our DFT code projects the states on free atoms' orbitals, made orthogonal by Löwdin's method, and our own script averages over energy, so counts and shares are approximate.", "A shell's centre is the mean energy of the middle 80% of its filled states, over all its element's atoms, and its marks are the means around their 10% and 90% points. Its count includes its share of the bonds, so a formally empty shell has one too.", "Energies are from the Fermi level, and states are counted down to −12 eV, or −17 for Ga 4s and Ga 4p. A shell may have gaps between its marks, so its centre is a mean and needn't be a level. Weight in a distant band can pull a mark far out, and the centre too.", "Densities of states are of both spins, and are converged to about 5%, except beside narrow peaks and in dips. Those at the Fermi level are averaged over about 0.1 eV, so beside a steep edge they take in its tail.", "The rest of the states lies in shells that aren't named, such as most elements' outer s, or in no orbital, as between the atoms. Most metals' empty p shells aren't projected on, so their neighbours' counts and shares take in part of that weight.", "The empty d shell of Ca is projected on for the shares, and not for the counts.", "The d shell of Ca is wide enough to take in part of the neighbours' states, so its weight at the Fermi level can be too high.", "These states are calculated without spin–orbit coupling, which would split Pt 5d."], "structure": {"cell": {"a": 9.046, "b": 13.275, "c": 5.682, "beta": 103.89}, "sites": [["Ca", "4g", 0, 0.2395, 0], ["Ca", "4i", 0.3717, 0, 0.196], ["Ca", "8j", 0.1944, 0.1328, 0.5827], ["Pt", "4h", 0, 0.3155, 0.5], ["Ga", "2a", 0, 0, 0]], "relaxed_in": "r²SCAN", "starting_structure": "a calculated one from the Alexandria database"}, "values": {"filled_shells": {"Pt 5d": {"electrons_per_atom": 9.5, "centre_eV": -3.12, "lower_mark_eV": -3.3, "upper_mark_eV": -2.9}, "Ga 4s": {"electrons_per_atom": 1.7, "centre_eV": -5.58, "lower_mark_eV": -6.0, "upper_mark_eV": -2.9}, "Ga 4p": {"electrons_per_atom": 3.6, "centre_eV": -1.06, "lower_mark_eV": -2.1, "upper_mark_eV": -0.2}}, "states_at_the_fermi_level_per_eV_per_atom": 0.61, "mean_states_per_eV_per_atom_in_ranges_from_the_fermi_level": {"−1.5 to 0 eV": 0.52, "−0.3 to 0 eV": 0.74, "0 to 0.3 eV": 0.53, "0 to 1.5 eV": 0.82}, "shares_at_the_fermi_level_percent": {"Ca 3d": 52, "Ga 4p": 18, "Pt 5d": 2, "the rest": 27}, "states_at_the_fermi_level_per_eV_per_atom_of_its_element": {"Ca 3d": 0.44, "Pt 5d": 0.066, "Ga 4s": 0.018, "Ga 4p": 1.21}}, "ground_state": {"method": "r²SCAN", "program": "our DFT code", "energy_above_hull_meV_per_atom": 77, "magnetic_order": "none"}, "notes_on_the_results": {"notes": ["Within 1.5 eV of the Fermi level the density of states, per eV and atom and averaged over about 0.1 eV, is highest (1.22) at the upper end of that range. Within 1.5 eV of the Fermi level it is lowest (0.32) at −1.25 eV."]}, "run_times": {"this_property": ["Our DFT code, r²SCAN single point with density of states, 2 runs (11 atoms, 175 k-points, 972-point k-mesh for the density of states): 46 to 74 s each on 16 vCPUs (AMD EPYC).", "Of these, the runs added for the analysis of the shells (methods run: r²SCAN) used 12 vCPU-minutes.", "Of these, the runs added for the analysis of the Fermi level (methods run: r²SCAN) used 20 vCPU-minutes.", "A calculation may also rest on runs that weren't added for it."]}}